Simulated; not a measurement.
{"formula": "Bi4Ge3O12", "space_group": "I-43d", "property": "relaxed structure and ground state", "method": {"name": "r²SCAN+D3", "program": "dft", "in_general": "The crystal is relaxed with density functional theory in a plane-wave PAW code, using r²SCAN+D3, with spin. That is r²SCAN, a meta-GGA functional, with the D3(BJ) correction for dispersion forces. DFT starts from a learned potential's guess (PET-MAD or PET-OMat) where that lies near the starting structure, and from the starting structure too where the guess goes far. A few collinear magnetic orders are tried wherever a moment survives, and the relaxation keeps the starting symmetry unless such an order lowers it. All this is at 0 K, for perfectly ordered crystals, without zero-point energy, spin–orbit coupling or a Hubbard U. D3 adds an attraction between pairs of atoms, whose strength goes by their elements and their numbers of neighbours. It is used with Becke–Johnson damping and without its three-body term. D4 has one, but its pair terms differ too, since they depend on charges and have other fitted numbers. In the binding between layers, chains or molecules, that difference outweighed the triples in about half of 38 crystals that we compared. For some elements the pairs' strength can change abruptly with the number of neighbours, which put steps of up to 75 meV per atom in the energies of their measured crystals as we scaled the cells. Such steps turned up with Cr, Mn, Fe, Co, Ni, Ge, Mo, Tc, Ru, Pd, In, Sn, W, Re, Tl and Pb, though seldom with some of them.", "caveats": ["Spin–orbit coupling, which is left out, may narrow this gap. In our tests on 266 insulators with bismuth, pooled over methods from PBE and r²SCAN to hybrids and G₀W₀, it took 0.45 eV off the gap in the median, and up to 1.7."]}, "notes": ["The dispersion term of r²SCAN+D3 can change abruptly with an atom's number of neighbours. As we scaled measured crystals' cells, this put steps of up to 5 meV per atom in the energies of some with Ge. We didn't check this crystal or its elements' references for such a step. One could make its cell and energy wrong."], "values": {"volume_Å3_per_atom": 15.16, "density_g_per_cm3": 7.18, "formation_energy_eV_per_atom": -1.631, "band_gap_eV": 4.2, "least_direct_gap_eV": 4.23, "magnetic_order": "none"}, "structure": {"cell": {"a": 10.483}, "sites": [["Bi", "16c", 0.085, 0.085, 0.085], ["Ge", "12a", 0.375, 0, 0.25], ["O", "48e", 0.0384, 0.1243, 0.6796]], "relaxed_in": "r²SCAN+D3", "starting_structure": "a measured one from the Crystallography Open Database", "before_relaxation": {"space_group": "I-43d", "cell": {"a": 10.524}, "sites": [["Bi", "16c", 0.0875, 0.0875, 0.0875], ["Ge", "12a", 0.375, 0, 0.25], ["O", "48e", 0.0377, 0.1233, 0.6805]]}}, "measured": ["Measured at an unlisted temperature: a = 10.524 Å (Kristallografiya 35, 361, 1990; COD 1536787). The relaxed volume is 1.2% smaller. In the measured cell, the relaxed fractional coordinates put every atom within 0.05 Å of its measured place."], "notes_on_the_results": {"notes": ["Relaxed Bi₄Ge₃O₁₂: space group I-43d, 38 atoms in the primitive cell, 15.16 Å³ per atom, 7.18 g/cm³", "Neighbours: Bi has 6 O (3 at 2.18 and 3 at 2.58 Å). Ge has 4 O at 1.75 Å [GeO₄ tetrahedron, angles 106 to 118°]. O has 1 Ge at 1.75 Å and 2 Bi at 2.18 and 2.58 Å. The shortest Bi–Ge distance is 3.61 Å and Bi–Bi 3.89 Å.", "Formation energy: −1.631 eV per atom, from rhombohedral Bi (space group R-3m), Ge (space group Fd-3m) and O₂ molecules.", "Magnetism: no moments survive from a start with parallel spins.", "Band gap (r²SCAN+D3): 4.20 eV, indirect, from H to a point near k = (0.73, 0.07, 0). At their nearest, the two edges' k-points lie 0.16 Å⁻¹ apart. The least direct gap is 4.23 eV, at a point near k = (0.8, 0, 0). Spin–orbit coupling, which is left out, may narrow this gap. In our tests on 266 insulators with bismuth, pooled over methods from PBE and r²SCAN to hybrids and G₀W₀, it took 0.45 eV off the gap in the median, and up to 1.7. Here k is in the reciprocal axes of the conventional cell."]}, "run_times": {"this_calculation": ["The learned potential PET-MAD, first guess at the structure, which DFT may not use (38 atoms): 11 s on 4 vCPUs (AMD EPYC).", "r²SCAN+D3 single point, 2 runs (38 atoms): 27 s (4×4×4 k-mesh) and 2.0 min (3×3×3 k-mesh, spin-polarised) on 4 vCPUs.", "r²SCAN+D3 relaxation (38 atoms, 3×3×3 k-mesh, 5 steps): 34 s on 16 vCPUs (AMD EPYC).", "r²SCAN+D3 single point with band energies, 2 runs (38 atoms, 3×3×3 k-mesh): 14 s (bands at 11 k-points) and 29 s (bands at 23 k-points) on 16 vCPUs (AMD EPYC).", "s-dftd3, D3 dispersion energies at several volumes (38 atoms): 1 s on 4 vCPUs (AMD EPYC).", "Together these used 31 vCPU-minutes."]}}